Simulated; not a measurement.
{"formula": "Pb4IF7", "space_group": "Cmcm", "property": "band gap under pressure", "method": {"name": "r²SCAN, from cells of slightly less and more volume with the shape and atoms relaxed, at 0 K", "program": "dft", "known_error": "In our tests of r²SCAN on nine mostly stiff crystals without moments, the gap's dE/d ln V was on average 1.0 eV from the measured one and its dE/dP 7 meV per GPa, though a soft crystal's error per GPa can be many times that."}, "notes": ["The slopes leave out spin–orbit coupling, which can change them.", "The remaining notes are on the crystal's structure and ground state.", "Without spin–orbit coupling, the gap in r²SCAN of a halide of Tl or Pb is typically about 10% too narrow.", "With spin–orbit coupling a gap in r²SCAN is usually too narrow, so it needn't be nearer the real one than the gap without."], "caution": "Some of these results are doubtful; see the notes after them.", "structure": {"cell": {"a": 6.093, "b": 24.964, "c": 6.018}, "sites": [["Pb", "4c", 0, 0.0465, 0.25], ["Pb", "4c", 0, 0.4414, 0.25], ["Pb", "4c", 0, 0.6737, 0.25], ["Pb", "4c", 0, 0.848, 0.25], ["I", "4c", 0, 0.2502, 0.25], ["F", "4c", 0, 0.9387, 0.25], ["F", "8e", 0.2744, 0, 0], ["F", "16h", 0.2327, 0.3795, 0.5197]], "relaxed_in": "r²SCAN", "starting_structure": "a calculated one from the Materials Project"}, "values": {"gap_slope_with_pressure_meV_per_GPa": 96.1, "gap_slope_with_log_volume_eV": -3.99, "least_direct_gap_slope_with_log_volume_eV": null, "hydrostatic_bulk_modulus_GPa": 41.5}, "ground_state": {"method": "r²SCAN", "program": "dft", "energy_above_hull_meV_per_atom": 2, "band_gap_eV": 3.44, "band_gap_with_spin_orbit_eV": 2.95, "magnetic_order": "none"}, "notes_on_the_results": {"notes": ["With 2% less and more volume (steps of 0.02 in ln V), and the shape and atoms relaxed, the pressure changes by +0.88 and −0.78 GPa, which is a bulk modulus of 41.5 GPa. Each 1% of volume changes a by 0.30%, b by 0.55% and c by 0.15%.", "The r²SCAN gap changes by +77 meV when squeezed and by −82 meV when stretched, so dE/d ln V is −3.99 eV and dE/dP is 96.1 meV per GPa.", "The least direct gap changes by +28 meV when squeezed and by −100 meV when stretched. Those make no single slope. The squeezed side alone gives a dE/d ln V of −1.38 eV and the stretched side −4.98, and neither counts as a result."]}, "run_times": {"this_property": ["r²SCAN relaxation in a fixed cell, 6 runs (24 atoms, 100 k-points): from 13 s (1 step) to 38 s (6 steps) on 16 vCPUs (AMD EPYC), summing to 2.8 min.", "r²SCAN single point with band energies, 3 runs (24 atoms, 20 k-points, bands at 31 k-points): 9 to 12 s each on 16 vCPUs (AMD EPYC), summing to 32 s.", "Together these used 53 vCPU-minutes."]}}